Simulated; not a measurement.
{"formula": "AlN", "space_group": "P6_3mc", "property": "point defect", "of": {"defect": "Ti on Al's site", "site": ["Al", "2a", 0, 0, 0]}, "method": {"name": "HSE06 supercell at one k-point, with the atoms held where r²SCAN left them after a search in PBEsol, and corrected for its size", "program": "VASP 6.6.1, with our DFT code for the band gap and the permittivities, and pydefect 0.10.1 for the correction", "known_error": "Twelve levels of V to Ni in five semiconductors, none an oxide or halide, lay 0.2 eV too near the valence band on average and up to 0.75."}, "notes": ["VASP then ran HSE06 on four of the defect's structures and on the perfect cell, with the atoms held. Those are the states that were stable in r²SCAN or might become so, with any other spin that lay lowest in PBEsol but that neither of the two could hold, and the hybrid hasn't tested any other charge. The valence-band top is the perfect cell's highest level, moved by r²SCAN's step from its k-point to the true top, and the gap of 5.3 eV is HSE06's by our DFT code.", "Where Ti has a partly filled d or f shell, its levels are less sure, since its structures and spins come from semilocal functionals, and a hybrid too can misplace such a shell.", "Each charge's spin was chosen at a k-point that splits degenerate levels, and in PBEsol unless another came close there, so a higher one may be the true one. Only the nearest neighbours are listed, so longer bonds may be left out.", "The remaining notes are on the crystal's structure and ground state.", "A crystal with this formula and space group has been made, but this one began from another, predicted structure, and needn't have the same arrangement of atoms.", "The gap in r²SCAN is typically 20 to 30% too narrow, by our tests."], "caution": "Some of these results are doubtful; see the notes after them.", "structure": {"cell": {"a": 3.097, "c": 10.034}, "sites": [["Al", "2a", 0, 0, 0], ["Al", "2b", "1/3", "2/3", 0.2489], ["N", "2a", 0, 0, 0.3105], ["N", "2b", "1/3", "2/3", 0.0605]], "relaxed_in": "r²SCAN", "starting_structure": "a calculated one from the Open Quantum Materials Database"}, "values": {"host_band_gap_eV": 5.31, "stable_charges": [1, 0, -1], "transition_levels": [{"charges": "+1/0", "above_valence_band_eV": 3.64, "below_conduction_band_eV": 1.66}, {"charges": "0/-1", "above_valence_band_eV": 5.11, "below_conduction_band_eV": 0.19}]}, "ground_state": {"method": "r²SCAN", "program": "our DFT code", "energy_above_hull_meV_per_atom": 13, "magnetic_order": "none"}, "notes_on_the_results": {"notes": ["Charges from +1 to −3 were calculated, in a supercell of 96 atoms whose images lie 10.0 Å apart. There, at one mean-value k-point, away from Γ, VASP relaxed 22 defect structures with PBEsol, and then, with r²SCAN, the best at each charge that the defect held. A relaxation stops, often at its first step in the second functional, once it is predicted to gain under 4 meV more in the first or 8 meV in the second, and that gain is counted. One that runs out of steps may have up to 50 meV left. The size correction (after Kumagai and Oba) uses a static permittivity of 7.9 to 8.5 by axis. Of two sites it is on the one that is lowest at a charge of +1, by 0.07 eV in PBEsol. Its other charges were started only there, and on another site its levels may differ.", "As the Fermi level rises through the gap, the defect's charge goes from +1 to 0, then −1. (+1/0) lies 3.64 eV above the valence-band top and 1.66 eV below the conduction-band bottom. (0/−1) lies 5.11 eV above the valence-band top and 0.19 eV below the conduction-band bottom.", "Counting from the valence-band top, the study from r²SCAN's energies, in the same gap, has (+1/0) at 4.01 eV; (0/−1) at 4.99 eV.", "At a charge of +1, it has 4 N at 1.91 Å, where Al had 4 N at 1.89 Å. At a charge of 0, with one unpaired electron and 94% of the atoms' spin on one Ti, it has 4 N at 1.95 to 2.09 Å, where Al had 4 N at 1.89 Å. At a charge of −1, with two unpaired electrons and 83% of the atoms' spin on one Ti, it has 4 N at 1.94 to 2.12 Å, where Al had 4 N at 1.89 Å.", "HSE06 often makes so wide a gap too narrow, by a few tenths of an eV or, in the widest, by over 2 eV, so levels may lie further from one edge or both than is given, and one just inside the true gap may be missed.", "The remaining notes are on the crystal's structure and ground state.", "The crystal lies 13 meV per atom above another structure of this formula, a measured one (COD 9008860) in space group P6_3mc too but with its atoms arranged differently."]}, "run_times": {"this_property": ["Our DFT code, r²SCAN single point (8 atoms, 192 k-points): 7 s on 4 vCPUs (AMD EPYC).", "Our DFT code, HSE06 single point (8 atoms, 72 k-points): 8 s on 16 vCPUs (AMD EPYC).", "Our DFT code, r²SCAN single point with band energies (8 atoms, 300 k-points, bands at 4 k-points): 7 s on 4 vCPUs (AMD EPYC).", "Our DFT code, r²SCAN DFPT Γ-point phonons, permittivity and Born charges with their ground state (8 atoms, 192 k-points, further k-points of its own for the field's response): 11 s on 16 vCPUs (AMD EPYC).", "pydefect, finite-size charge corrections, 28 runs: 2 to 3 s each on 4 vCPUs (AMD EPYC), summing to 65 s.", "Its runs, timed or not, include those on the perfect crystal, and the semilocal search for the defect's structures."]}}